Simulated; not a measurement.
{"formula": "SrLaAgSe3", "space_group": "Cmcm", "property": "spin–orbit splittings at the band edges", "method": {"name": "r²SCAN with spin–orbit coupling", "program": "dft", "known_error": "In our tests on 11 semiconductors with no atom heavier than tellurium, r²SCAN's split-off energies were typically 5% under the measured ones (in Carrier and Wei, arXiv:cond-mat/0403409), while its gaps are usually too narrow, and its spin splittings have had only one test against measurement (Sakano et al., arXiv:1205.3005)."}, "notes": ["The bands, and so the gap, were made self-consistent with spin–orbit coupling, with no atom moved.", "The crystal has an inversion, which with time reversal keeps every level twofold, so no band's spins are split.", "Coordinates of k are in the reciprocal axes of the conventional cell.", "The remaining notes are on the crystal's structure and ground state.", "r²SCAN+rVV10 puts Cu's and Ag's filled d levels too high, so such a compound's gap is typically 0.6 to 1.1 eV too narrow, and can close."], "structure": {"cell": {"a": 4.274, "b": 13.797, "c": 11.077}, "sites": [["Ag", "4c", 0, 0.4755, 0.25], ["Sr", "4c", 0, 0.7544, 0.25], ["La", "4a", 0, 0, 0], ["Se", "4c", 0, 0.0913, 0.25], ["Se", "8f", 0, 0.355, 0.067]], "relaxed_in": "r²SCAN+rVV10", "starting_structure": "a calculated one from the Alexandria database"}, "values": {"r²SCAN_gap_without_the_coupling_eV": 1.94, "r²SCAN_gap_with_the_coupling_eV": 1.88, "valence_top_at": "Γ", "conduction_bottom_at": "zone-boundary point k = (0, 1, 0)", "valence_split_off_energy_eV": 0.25, "valence_spin_splitting_meV": 0, "valence_spin_splitting_coefficient_α_eV_Å": 0, "conduction_spin_splitting_meV": 0, "conduction_spin_splitting_coefficient_α_eV_Å": 0}, "ground_state": {"method": "r²SCAN+rVV10", "program": "dft", "energy_above_hull_meV_per_atom": 19, "magnetic_order": "none"}, "notes_on_the_results": {"notes": ["Without the coupling, the valence edge at Γ has three levels within 72 meV. With it, the second pair of levels there lies 25 meV lower than the first, and the third 263 meV lower. That fits one threefold level which the crystal field has split, with a split-off energy of 246 meV, though the levels' orbitals weren't examined.", "Without the coupling, the conduction edge isn't a threefold level that lies clear of the other bands, so it gets no split-off energy."]}, "run_times": {"this_property": ["r²SCAN single point, 2 runs (12 atoms): 16 s (40 k-points) and 21 s (144 k-points) on 4 vCPUs (AMD EPYC).", "r²SCAN single point with band energies, 2 runs (12 atoms, 40 k-points): 14 s (bands at 16 k-points) and 22 s (bands at 52 k-points) on 4 vCPUs (AMD EPYC).", "r²SCAN+SOC single point with band energies (12 atoms, 40 k-points, with a search for the band edges over many further k-points): 46 s on 16 vCPUs (AMD EPYC).", "Together these used 17 vCPU-minutes."]}}